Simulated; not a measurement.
{"formula": "Nb5VW2", "space_group": "I4/mmm", "property": "magnetic ground state among collinear orders", "method": {"name": "r²SCAN", "program": "dft", "known_error": "On metals of V to Ni other than oxides and halides in our tests, it told rightly whether a magnet has a net moment or is an antiferromagnet in 82 of 96, made strong magnets' net moments 14% too large on average, and gave moments to 13 of 22 that have no magnetic order. Its competing phases and elements may have used any of our builds. Put on one zero, their energies agreed within 0.13 meV per atom in nine of ten, but about one magnetic run in fifty ended in another state."}, "notes": ["The moments are spins alone, and a site's is that within a sphere whose radius is about 0.4 of its atom's shortest bond.", "A label such as Nb2 counts that element's sites, in the structure's order.", "The values with spin–orbit coupling rest on a further run, with no atom moved and the spins started along c. All the others leave it out.", "Plain r²SCAN's moments in the antiferromagnetic metals that we tested were about right where the measured ones are large, but 1 to 2 μB too high where those are about 2 μB or less. Plain r²SCAN also gives moments, small or large, to many metals that have no magnetic order."], "caution": "Some of these results are doubtful; see the notes after them.", "structure": {"cell": {"a": 4.578, "c": 12.957}, "sites": [["Nb", "2a", 0, 0, 0], ["Nb", "8g", 0, 0.5, 0.1269], ["V", "2b", 0, 0, 0.5], ["W", "4e", 0, 0, 0.251]], "relaxed_in": "r²SCAN", "starting_structure": "a calculated one from the Alexandria database"}, "values": {"magnetic_order": "antiferromagnetic", "kind_of_order_is_decided_in_this_method": true, "net_moment_μB_per_formula_unit": 0.0, "site_moments_μB": {"Nb2": [0.07, -0.07, 0.03, -0.03], "V": [1.34, -1.34]}, "with_spin_orbit": {"sizes_of_spin_moments_μB": {"V": 1.4}}, "without_it_on_the_same_k_points": {"sizes_of_spin_moments_μB": {"V": 1.39}}, "list_of_orders": [{"order": "the ground state's order (spins opposed in half of the V–V pairs at 4.58 Å and half at 7.24 Å)", "energy_meV_per_magnetic_atom": -6.6}, {"order": "parallel spins", "energy_meV_per_magnetic_atom": 0}, {"order": "spins opposed in 1/4 of the V–V pairs at 4.58 Å and 3/4 at 7.24 Å", "energy_meV_per_magnetic_atom": 7.6}, {"order": "spins opposed in all of the V–V pairs at 4.58 Å and half at 7.24 Å", "energy_meV_per_magnetic_atom": 16.1}]}, "ground_state": {"method": "r²SCAN", "program": "dft", "energy_above_hull_meV_per_atom": 54}, "notes_on_the_results": {"notes": ["By their coarse meshes of k-points, the list's energies can be several meV off.", "Spins are opposed in half of the V–V pairs at 4.58 Å and in all at 6.47 Å. The spins form alternating (101) layers, 4.3 Å apart.", "This is the lowest state found from six collinear starts. The list's distances and energies, per V, are from rougher runs with fewer k-points, on the structure relaxed from parallel spins. With the two compared states relaxed and with the full k-points, this state lies 7.5 meV per V below parallel spins. The list leaves out further states, from +25 up.", "By our own fit to the orders' energies, the couplings compete. So a non-collinear order, which this search leaves out, may be lower.", "In its magnetic order, a distortion strains the crystal by up to 0.4%, which is averaged out in the structure that is given."]}}